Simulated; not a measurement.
{"series": "recombinative desorption, as the cover of the other sites changes (reaction: Cl* + H* → HCl(g); crystal: Si; face: (001)-2×1; at neighbouring atoms of two dimers in one row (Ge–Cl and Ge–H))", "what_changes": "the cover of the other sites", "about": "These values are gathered from the members' own records, and the series may have further members that aren't given here. A pair of members is compared in the methods that have both. The methods disagree on it if two put it in opposite orders, each by more than any stated margin, and it's otherwise too close to tell if one is within that margin. Signs are counted likewise. A percentage is null where the mean size is within the margin. Agreement between methods doesn't show that they're right.", "quantities": [{"quantity": "the reaction energy, in eV", "methods_and_checks": ["Plane-wave PAW DFT on slabs in the DFT code, with no zero-point terms. A learned potential proposed the structures, r²SCAN+rVV10 converged them, and any other method is a single point on those. This sort of step missed our check against measurements. Against 6 measured barriers to the desorption of H₂ from Si, Ge and diamond, and of HCl and HBr from Ge, with zero-point terms added and the lowest of our mechanisms for each, r²SCAN+rVV10 was off by 0.33 eV on average (15% of their mean size), and too high in 4. On the same structures the error was 0.34 eV (15%) in HSE06-D3(BJ), 0.43 eV (19%) in rev-vdW-DF2, 0.49 eV (21%) in RPBE. Of 8 differences over 0.3 eV between those cases, r²SCAN+rVV10 had the right sign in 8, and was off by 0.63 eV (39%) on average. Most of the references rest on desorption peaks with an assumed prefactor, and are uncertain by about 15%. The largest misses, on diamond, are each for one mechanism. RPBE has no dispersion term, so can put a state that dispersion binds, as it does a large adsorbed molecule, far too high. The methods' agreement is therefore also counted without it."], "members": [{"member": "H", "r²SCAN+rVV10": 2.39, "HSE06-D3(BJ)": 2.42, "rev-vdW-DF2": 2.24, "RPBE": 1.92}, {"member": "none", "note": "Its own record lists a doubt.", "r²SCAN+rVV10": 1.86, "HSE06-D3(BJ)": 1.77, "rev-vdW-DF2": 1.36, "RPBE": 1.03}], "agreement": {"margin": 0.03, "all methods but RPBE": {"on_each_member's_sign": {"agree": 2, "disagree": 0}, "on_each_pair's_order": {"agree": 1, "disagree": 0}}, "all methods": {"on_each_member's_sign": {"agree": 2, "disagree": 0}, "on_each_pair's_order": {"agree": 1, "disagree": 0}}, "HSE06-D3(BJ) against r²SCAN+rVV10": {"on_each_member's_sign": {"agree": 2, "disagree": 0}, "on_each_pair's_order": {"agree": 1, "disagree": 0}, "mean_difference": -0.03, "mean_absolute_difference_as_percent_of_the_mean_size": 2.8, "mean_absolute_difference_in_changes_between_members_as_percent_of_their_mean_size": 22.6}, "rev-vdW-DF2 against r²SCAN+rVV10": {"on_each_member's_sign": {"agree": 2, "disagree": 0}, "on_each_pair's_order": {"agree": 1, "disagree": 0}, "mean_difference": -0.325, "mean_absolute_difference_as_percent_of_the_mean_size": 15.3, "mean_absolute_difference_in_changes_between_members_as_percent_of_their_mean_size": 66.0}, "RPBE against r²SCAN+rVV10": {"on_each_member's_sign": {"agree": 2, "disagree": 0}, "on_each_pair's_order": {"agree": 1, "disagree": 0}, "mean_difference": -0.65, "mean_absolute_difference_as_percent_of_the_mean_size": 30.6, "mean_absolute_difference_in_changes_between_members_as_percent_of_their_mean_size": 67.9}}}]}